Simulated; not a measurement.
{"formula": "Ba3Fe2PtO9", "space_group": "C2/m", "property": "magnetic ground state among collinear orders", "method": {"name": "r²SCAN", "program": "dft", "known_error": "On oxides and halides that come out as metals without a U in our tests, it told rightly whether a magnet has a net moment or is an antiferromagnet in 25 of 44, and gave moments to 32 of 38 that have no magnetic order. Its competing phases and elements may have used any of our builds. Put on one zero, their energies agreed within 0.13 meV per atom in nine of ten, but about one magnetic run in fifty ended in another state."}, "notes": ["The moments are spins alone, and a site's is that within a sphere whose radius is about 0.4 of its atom's shortest bond.", "A label such as Fe1 counts that element's sites, in the structure's order.", "The values with spin–orbit coupling rest on a further run, with no atom moved and the spins started along c. All the others leave it out.", "Plain r²SCAN's moments in the antiferromagnetic metals that we tested were about right where the measured ones are large, but 1 to 2 μB too high where those are about 2 μB or less. Plain r²SCAN also gives moments, small or large, to many metals that have no magnetic order.", "Without a U, r²SCAN can turn an insulating oxide or halide with moments into a metal."], "caution": "Some of these results are doubtful; see the notes after them.", "structure": {"cell": {"a": 16.879, "b": 5.619, "c": 9.789, "beta": 124.99}, "sites": [["Ba", "2a", 0, 0, 0], ["Ba", "2d", 0, 0.5, 0.5], ["Ba", "4i", 0.1666, 0, 0.5004], ["Ba", "4i", 0.3321, 0, 0.0006], ["Fe", "4i", 0.0782, 0, 0.7452], ["Fe", "4i", 0.416, 0, 0.7546], ["Pt", "4i", 0.2522, 0, 0.2528], ["O", "2b", 0, 0.5, 0], ["O", "2c", 0, 0, 0.5], ["O", "4i", 0.1686, 0, 0.0014], ["O", "4i", 0.3373, 0, 0.5062], ["O", "8j", 0.0041, 0.2367, 0.7493], ["O", "8j", 0.164, 0.2418, 0.7481], ["O", "8j", 0.1663, 0.2491, 0.2507]], "relaxed_in": "r²SCAN", "starting_structure": "a calculated one from the Alexandria database"}, "values": {"magnetic_order": "antiferromagnetic", "kind_of_order_is_decided_in_this_method": false, "net_moment_μB_per_formula_unit": 0.0, "site_moments_μB": {"Fe1": [2.93, -2.93], "Fe2": [3.6, -3.6], "Pt": [0.26, -0.26], "O5": [0.1, -0.1], "O6": [0.14, -0.14], "O7": [0.16, -0.16], "O4": [0.13, -0.13]}, "with_spin_orbit": {"sizes_of_spin_moments_μB": {"Fe": {"from": 2.94, "to": 3.61}, "Pt": 0.22, "O": {"from": 0.0, "to": 0.15}}}, "without_it_on_the_same_k_points": {"sizes_of_spin_moments_μB": {"Fe": {"from": 2.93, "to": 3.6}, "Pt": 0.26, "O": {"from": 0.0, "to": 0.16}}}, "list_of_orders": [{"order": "parallel spins (0.4 μB on Pt)", "energy_meV_per_magnetic_atom": 0}, {"order": "spins opposed in none of the Fe–Fe pairs at 3.93 Å and all at 5.72 Å (0.1 μB on Pt)", "energy_meV_per_magnetic_atom": 9.0}, {"order": "the ground state's order (spins opposed in 1/6 of the Fe–Fe pairs at 3.93 Å, 1/6 of the Fe–Pt pairs at 4.01 Å and 1/3 of the Fe–Fe pairs at 5.72 Å)", "energy_meV_per_magnetic_atom": 17.3}]}, "ground_state": {"method": "r²SCAN", "program": "dft", "energy_above_hull_meV_per_atom": 74}, "notes_on_the_results": {"notes": ["By their coarse meshes of k-points, the list's energies can be several meV off.", "The crystal's relaxation began in space group P-3m1 with 15 atoms in the primitive cell, and didn't keep that symmetry.", "Another structure of this formula, one built by analogy with a form of Ba₃Fe₂TiO₉, in space group P6_3mc, lies 71 meV per atom below the crystal.", "The magnetic order is undecided, since the lowest states are too close to rank with confidence. One of them has a net moment of 9.3 μB per formula unit, and the values are for another. Spins are opposed in all of the Fe2–Fe2 pairs at 3.94 Å and in none of the Fe1–Fe2 pairs at 3.96 Å. The spins form (001) layers 4.0 Å apart, two up and two down. The pairs that O bridges at over 140° are Fe–O–Fe at 3.94 Å (180°) and 3.96 Å (178°), 1/6 opposed; and Fe–O–Pt at 3.96 to 4.07 Å (178°), 1/6 opposed.", "This is the lowest state found from 16 collinear starts. The list's distances and energies, per Fe or Pt atom, are from rougher runs with fewer k-points, on the structure relaxed from parallel spins. With the two compared states relaxed and with the full k-points, this state lies 3.7 meV per Fe or Pt atom below parallel spins. The list leaves out further states, from +45 up.", "This order ends lower than in the list, after a relaxation that shifts atoms by up to 0.10 Å."]}}